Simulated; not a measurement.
{"formula": "LaYPdCu", "space_group": "Amm2", "property": "electric field gradients and quadrupole couplings", "method": {"name": "r²SCAN", "program": "our DFT code", "known_error": "In our tests on 74 crystals, 83 quadrupole couplings of various elements lay typically 10% from the measured ones, and within 25% four times in five, though small ones can be far off."}, "notes": ["The gradients are for atoms at rest. Vzz is the tensor's principal value of largest size. A coupling is the size of eQVzz/h, for the isotope's tabulated quadrupole moment Q (Stone, IAEA, INDC(NDS)-0833, 2021).", "The gradient at Pd is what is left of large parts that cancel. In our repeats of gradients over 0.3 × 10²¹ V/m² that passed our other checks, our DFT code's and VASP's sizes differed by over a quarter at 3 of 36 sites of Pd and 12 of 55 of Pt."], "caution": "Some of these results are doubtful; see the notes after them.", "values": {"sites": {"La": {"Vzz_1e21_V_per_m2": -5.1, "asymmetry": 0.62, "isotope": "139La", "quadrupole_coupling_size_MHz": 25.4, "highest_NQR_line_MHz": 5.22}, "Y": {"Vzz_1e21_V_per_m2": 1.65, "asymmetry": 0.46}, "Pd": {"Vzz_1e21_V_per_m2": 9.1, "asymmetry": 0.12, "isotope": "105Pd", "quadrupole_coupling_size_MHz": 145, "highest_NQR_line_MHz": 43.4}, "Cu": {"Vzz_1e21_V_per_m2": -4.74, "asymmetry": 0.75, "Vzz_axis": "along a", "isotope": "63Cu", "quadrupole_coupling_size_MHz": 25.2, "highest_NQR_line_MHz": 13.7}}}, "structure": {"cell": {"a": 4.563, "b": 3.901, "c": 10.668}, "sites": [["La", "2a", 0, 0, 0], ["Y", "2b", 0.5, 0, 0.2748], ["Pd", "2b", 0.5, 0, 0.5664], ["Cu", "2a", 0, 0, 0.7176]], "relaxed_in": "r²SCAN", "starting_structure": "a calculated one from the Alexandria database"}, "ground_state": {"method": "r²SCAN", "program": "our DFT code", "energy_above_hull_meV_per_atom": 20, "magnetic_order": "none"}, "notes_on_the_results": {"notes": ["By Löwdin's projections, Cu's d orbitals hold 9.70 electrons, and dxy + dx²−y² − (dxz + dyz)/2 − dz² is 0.00, with z along the axis of Vzz. These counts move charge from anions to cations, so they compare only between sites with like neighbours, and to about 0.03 electron. A positive imbalance makes Vzz more positive, but uneven p orbitals, which aren't counted, often outweigh it.", "At La, Y and Pd, a coarser mesh of k-points may change the gradient by up to a quarter, or by 0.04 × 10²¹ V/m² where it is small."]}, "run_times": {"this_property": ["Our DFT code, r²SCAN single point with electric field gradients, 2 runs (4 atoms): 25 s (4,320 k-points) and 55 s (10,584 k-points) on 16 vCPUs (AMD EPYC).", "Our DFT code, r²SCAN single point (4 atoms, 2,352 k-points): 66 s on 4 vCPUs (AMD EPYC).", "Together these used 26 vCPU-minutes."]}}